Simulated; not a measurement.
{"formula": "Na2CaZnBi2", "space_group": "Pmc2_1", "property": "relaxed structure and formation energy", "method": {"name": "r²SCAN+rVV10", "program": "our DFT code"}, "notes": ["A learned potential took the relaxation's first steps, and DFT finished it. No distortion of lower symmetry was looked for, except any that an order of spins or orbitals brings, so the crystal may be unstable against one.", "The hull is built from a list of measured and predicted phases of these elements, in the same method. Most of those were relaxed by a learned potential and then loosely by DFT, which in a few left the potential's cell as it was.", "Without spin–orbit coupling, which lowers free atoms of Tl, Pb, Bi and Po, the cohesive energy is too high.", "A label such as Na1 counts that element's sites, in the structure's order.", "The formation energy is relative to bcc Na, fcc Ca, hcp Zn and rhombohedral Bi.", "Our list of phases has no other structure of this formula, so none was compared."], "caution": "Some of these results are doubtful; see the notes after them.", "structure": {"cell": {"a": 4.666, "b": 9.007, "c": 7.843}, "sites": [["Na", "2a", 0, 0.1616, 0], ["Na", "2b", 0.5, 0.0792, 0.3207], ["Ca", "2a", 0, 0.4559, 0.3523], ["Zn", "2b", 0.5, 0.3228, 0.7029], ["Bi", "2a", 0, 0.1726, 0.6045], ["Bi", "2b", 0.5, 0.3773, 0.0729]], "relaxed_in": "r²SCAN+rVV10", "before_relaxation": {"source": "a calculated one from the Alexandria database", "space_group": "Pmc2_1", "cell": {"a": 4.747, "b": 9.172, "c": 7.945}, "sites": [["Na", "2a", 0, 0.1616, 0], ["Na", "2b", 0.5, 0.0803, 0.3192], ["Ca", "2a", 0, 0.4575, 0.3517], ["Zn", "2b", 0.5, 0.3222, 0.7043], ["Bi", "2a", 0, 0.1739, 0.6025], ["Bi", "2b", 0.5, 0.3783, 0.0733]]}}, "values": {"formation_energy_eV_per_atom": -0.593, "energy_above_hull_meV_per_atom": 0, "cohesive_energy_eV_per_atom": 2.47, "band_gap_eV": 0.0, "states_at_fermi_level_per_eV_per_atom": 0.003, "unenhanced_sommerfeld_coefficient_mJ_per_K2_per_mol_of_atoms": 0.006, "density_g_per_cm3": 5.74, "volume_Å3_per_atom": 27.47, "magnetic_order": "none", "formation_energy_with_spin_orbit_eV_per_atom": -0.576, "band_gap_with_spin_orbit_eV": 0.0, "states_at_fermi_level_with_spin_orbit_per_eV_per_atom": 0.006, "dimensions_of_bonding": 3, "is_polar": true, "nearest_neighbours_Å": {"Zn–Bi": 2.8, "Na–Bi": 3.09, "Ca–Bi": 3.23}, "neighbours": {"Na1": "4 Bi (2 at 3.09, 1 at 3.10 and 1 at 3.12 Å), 4 Na (2 at 3.48 and 2 at 3.51 Å), 2 Zn at 3.60 Å and 2 Ca at 3.64 and 3.83 Å", "Na2": "5 Bi (1 at 3.32, 2 at 3.33 and 2 at 3.67 Å), 4 Na (2 at 3.48 and 2 at 3.51 Å), 2 Zn at 3.71 and 3.74 Å and 2 Ca at 4.13 Å", "Ca": "5 Bi (1 at 3.23, 2 at 3.27 and 2 at 3.28 Å), 4 Zn (2 at 3.28 and 2 at 3.80 Å), 4 Na (1 at 3.64, 1 at 3.83 and 2 at 4.13 Å) and 2 Ca at 4.00 Å [1 more Bi at 3.87 Å]", "Zn": "4 Bi (2 at 2.80, 1 at 2.89 and 1 at 2.94 Å), 4 Ca (2 at 3.28 and 2 at 3.80 Å) and 4 Na (2 at 3.60, 1 at 3.71 and 1 at 3.74 Å)", "Bi1": "2 Zn at 2.80 Å (113° apart), 6 Na at 3.10 to 3.67 Å and 1 Ca at 3.23 Å [1 more Ca at 3.87 Å]", "Bi2": "2 Zn at 2.89 and 2.94 Å, 3 Na (2 at 3.09 and 1 at 3.32 Å) and 4 Ca (2 at 3.27 and 2 at 3.28 Å)"}, "lowest_mixture_of_other_formulas": [{"formula": "Ca9Zn4Bi9", "space_group": "Pbam", "share_of_atoms": 0.389, "formation_energy_eV_per_atom": -0.812, "structure_is_from": "the Materials Project"}, {"formula": "Na3Bi", "space_group": "P6_3/mmc", "share_of_atoms": 0.318, "formation_energy_eV_per_atom": -0.495, "structure_is_from": "the Materials Project"}, {"formula": "NaBi", "space_group": "P4/mmm", "share_of_atoms": 0.189, "formation_energy_eV_per_atom": -0.387, "structure_is_from": "the Materials Project"}, {"formula": "Ca4Zn51", "space_group": "R-3", "share_of_atoms": 0.103, "formation_energy_eV_per_atom": -0.193, "structure_is_from": "the Materials Project"}], "energy_above_that_mixture_meV_per_atom": -26}, "notes_on_the_results": {"notes": ["The values with spin–orbit coupling rest on a further run, with no atom moved. All the others leave it out. In our tests on six compounds, our DFT code and VASP differed by 0.01 eV per atom on average in the coupling's effect on the formation energy. The coupling's change in the states at the Fermi level is only rough, above all near a band's edge, since its tetrahedra aren't corrected for the bands' curvature. The states vary steeply with energy near the Fermi level, so their average can be far from the density at that level itself.", "The states at the Fermi level are averaged over about 0.1 eV. The mesh of k-points doesn't resolve so few, so they and the Sommerfeld coefficient are only rough.", "The relaxed crystal is itself among the listed phases, one from Alexandria.", "No moments survive from a start with parallel spins.", "Any gap is under 0.05 eV, as the valence and conduction bands touch or nearly do.", "With spin–orbit coupling it has no gap, as the valence and conduction bands touch. Without it there is none, as they touch.", "Its bands, in r²SCAN+rVV10, touch or overlap only slightly, and that functional can close a real gap."], "on_the_method": {"known_error": "On compounds with a large volume per atom in our tests, it missed measured formation enthalpies by 0.06 eV per atom and volumes by 1.7% on average. Its competing phases and elements may have used any of our builds. Put on one zero, their energies agreed within 0.13 meV per atom in nine of ten, but about one magnetic run in fifty ended in another state."}}, "run_times": {"relaxation_and_ground_state": ["The learned potential PET-MAD, first guess at the structure, which DFT may not use (12 atoms): 15 s on 4 vCPUs (AMD EPYC).", "Our DFT code, r²SCAN+rVV10 single point, 2 runs (12 atoms): 46 s (108 k-points, light settings) and 58 s (45 k-points, spin-polarised) on 4 vCPUs (Intel Xeon).", "Our DFT code, r²SCAN+rVV10 single point, 2 runs (12 atoms): 18 s (280 k-points) and 29 s (108 k-points, spin-polarised, light settings) on 16 vCPUs (Intel Xeon).", "Our DFT code, r²SCAN+rVV10 relaxation (12 atoms, 108 k-points, 5 steps): 17 s on 16 vCPUs (Intel Xeon).", "Our DFT code, r²SCAN+rVV10 single point with band energies, 3 runs (12 atoms, 144 k-points): from 17 s (bands at 11 k-points) to 42 s (bands at 406 k-points) on 16 vCPUs (Intel Xeon), summing to 93 s.", "Our DFT code, r²SCAN+rVV10 single point with density of states (12 atoms, 72 k-points, 576-point k-mesh for the density of states): 38 s on 16 vCPUs (Intel Xeon).", "Our DFT code, r²SCAN+rVV10+SOC single point with density of states (12 atoms, 72 k-points, 576-point k-mesh for the density of states): 4.7 min on 16 vCPUs (Intel Xeon).", "Our DFT code, r²SCAN+rVV10+SOC single point with band energies, 2 runs (12 atoms, 72 k-points): 41 s (bands at 15 k-points) and 2.3 min (with a search for the band edges over many further k-points) on 16 vCPUs (Intel Xeon).", "Together these used 3.0 vCPU-hours."]}}